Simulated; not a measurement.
{"formula": "Pr2MoB2O9", "space_group": "P-1", "property": "point defect", "of": {"defect": "Mo vacancy"}, "method": {"name": "r²SCAN supercell at one k-point, searched from several starting structures in PBEsol, corrected for its size, and set against HSE06's band edges", "program": "VASP 6.6.1, with our DFT code for the band edges and the permittivity, and pydefect 0.10.1 for the correction"}, "notes": ["Charges from +2 to −6 were calculated, in a supercell of 84 atoms whose images lie 10.0 Å apart. There, at one mean-value k-point, away from Γ, VASP relaxed 76 defect structures with PBEsol, and then, with r²SCAN, the best at each charge that the defect held. A relaxation stops, often at its first step in the second functional, once it is predicted to gain under 4 meV more in the first or 8 meV in the second, and that gain is counted. One that runs out of steps may have up to 50 meV left. The size correction (after Kumagai and Oba) uses a static permittivity of 9.6 to 11.4 by axis.", "Only the nearest neighbours are listed, so longer bonds may be left out.", "The remaining notes are on the crystal's structure and ground state.", "Pr is calculated as trivalent, with its 4f electrons held in the core, so their moment and levels are left out. Its PAW file is pslibrary's, regenerated with an added f projector that was set by agreement with VASP.", "Pr's filled 4f level can really lie above the anions' bands, and narrow the gap greatly.", "The gap in r²SCAN is usually too narrow, unless a real 4f level lies inside it."], "caution": "Some of these results are doubtful; see the notes after them.", "values": {"stable_charges": null, "transition_levels": null, "formation_energy_with_fermi_level_at_valence_band_top_eV": null, "formation_energy_with_fermi_level_in_mid_gap_eV": null}, "structure": {"cell": {"a": 5.311, "b": 7.036, "c": 10.633, "alpha": 74.89, "beta": 76.24, "gamma": 73.38}, "sites": [["Pr", "2i", 0.1304, 0.4204, 0.3145], ["Pr", "2i", 0.3449, 0.2948, 0.9519], ["Mo", "2i", 0.4666, 0.7905, 0.4193], ["B", "2i", 0.0425, 0.9114, 0.1369], ["B", "2i", 0.2386, 0.7483, 0.8443], ["O", "2i", 0.0248, 0.7182, 0.1448], ["O", "2i", 0.0471, 0.6444, 0.8599], ["O", "2i", 0.1904, 0.9569, 0.8151], ["O", "2i", 0.1925, 0.3165, 0.5567], ["O", "2i", 0.2663, 0.9754, 0.0765], ["O", "2i", 0.2677, 0.7093, 0.5697], ["O", "2i", 0.3595, 0.0552, 0.378], ["O", "2i", 0.4211, 0.6729, 0.2993], ["O", "2i", 0.4897, 0.6366, 0.8656]], "relaxed_in": "r²SCAN", "starting_structure": "a measured one from the Crystallography Open Database"}, "ground_state": {"method": "r²SCAN", "program": "our DFT code", "energy_above_hull_meV_per_atom": 0, "magnetic_order_without_4f_moments": "none"}, "notes_on_the_results": {"notes": ["The band edges are HSE06's, by our DFT code, 4.7 eV apart. Aligned by the mean electrostatic potential, HSE06's valence-band top lies 0.80 eV below r²SCAN's, and its conduction-band bottom 0.35 eV above r²SCAN's, whose gap is 3.58 eV with the supercell's settings. The 4f electrons of Pr are held in the core, so any band edge, level or trapping that they would bring is left out. Unless it is said below, a deep level stays put while those edges move, so its depth changes by that edge's shift.", "The defect's levels aren't settled, since at a charge of 0, −1, −2 and −3 a run didn't finish or didn't settle.", "The study goes on without counting those runs of the defect, so none of the numbers below is settled. As the Fermi level rises through the gap, the defect's charge goes from +2 to +1, then −1, then −3, then −4, then −6. (+2/+1) lies 0.60 eV above the valence-band top and 4.14 eV below the conduction-band bottom. (+1/−1) lies 1.91 eV above the valence-band top and 2.82 eV below the conduction-band bottom. It takes more than one electron at once (negative U), and there the charge 0 lies 0.17 eV higher. (−1/−3) lies 3.23 eV above the valence-band top and 1.51 eV below the conduction-band bottom. It takes more than one electron at once, but there the charge −2 lies 0.03 eV higher, so near that a negative U isn't shown. (−3/−4) lies 3.75 eV above the valence-band top and 0.98 eV below the conduction-band bottom. (−4/−6) lies 3.96 eV above the valence-band top and 0.77 eV below the conduction-band bottom. It takes more than one electron at once (negative U), and there the charge −5 lies 0.11 eV higher.", "At a charge of −6, one O atom nearby moves 1.6 Å away from the site, and then has 1 Mo at 1.84 Å and 1 Pr at 2.38 Å, while 4 other O atoms move 0.9 to 1.2 Å. At a charge of −4, one O atom nearby moves 1.6 Å away from the site, and then has 1 Mo at 1.84 Å and 1 Pr at 2.38 Å, while 4 other O atoms move 0.9 to 1.2 Å, and two O have formed a bond of 1.49 Å. At a charge of −3, with one unpaired electron and 96% of the atoms' spin on two O, one O atom nearby moves 2.5 Å away from the site, and then has 1 Mo at 1.91 Å, 2 Pr at 2.48 to 2.64 Å and 1 B at 2.52 Å, while 2 other O atoms move 1.5 to 1.8 Å, and two O have formed a bond of 1.34 Å. At a charge of −1, with one unpaired electron and 96% of the atoms' spin on three O, one O atom nearby moves 1.9 Å, into the empty site, and then has 2 O at 1.33 to 1.39 Å, while one other O atom moves 1.5 Å away from the site. At a charge of +1, with one unpaired electron and 99% of the atoms' spin on four O, one O atom nearby moves 2.0 Å, into the empty site, and then has 1 O at 1.30 Å, while one other O atom moves 1.9 Å, and 4 atoms have between them formed 2 O–O bonds of 1.30 Å.", "Formation energy, not settled: 5.74 eV with the Fermi level in mid-gap (3.69 eV at the valence-band top and −2.16 eV at the conduction-band bottom), under the conditions of growth that favour the defect most, with a chemical potential, counted from the element at 0 K, of −5.47 eV for Mo, in equilibrium with O₂ gas at 1000 K and 1 bar and solid PrBO₃ from the Materials Project. Under the conditions that favour it least, it costs 4.02 eV more. Where the energy is below zero, the defect would form until it had moved the Fermi level. The competing phases have Pr only as trivalent, so a real phase with another valence could raise the defect's least cost.", "At a charge of +1 the defect can capture an electron from the conduction-band bottom, which frees 2.66 eV. Its luminescence isn't settled, since its levels aren't, so these numbers are only for information. The atoms then move, by 5.2 amu^½ Å in mass-weighted distance, and give 1.56 eV to phonons, so the emission peaks at 1.09 eV. Of that relaxation, 0.36 eV is the correction for the cell's size, mostly for the ions' polarisation beyond it. The motion and its forces are only those within the cell. By the forces that set off that motion, the phonons' mean energy is 73 meV, and so the Huang–Rhys factor is 22. That makes the band 0.79 eV wide at half its height in the cold, and 0.84 eV at 300 K. The two states' parabolas cross 0.19 eV up, which is the classical barrier to capture without light. Any error in HSE06's gap passes into these energies. This capture is at the level (+1/0), 2.08 eV above the valence-band top and 2.66 eV below the conduction-band bottom. That isn't among the levels above, since the state at a charge of 0 misses being stable by 0.17 eV where it comes nearest. In that state, one O atom nearby moves 2.1 Å, into the empty site, and then has 2 O at 1.41 to 1.44 Å, while one other O atom moves 1.5 Å, and 4 atoms have between them formed 3 O–O bonds of 1.41 to 1.46 Å.", "At a charge of +2, 0, −1, −2, −3 and −4 at least one starting structure didn't settle, or rearranged the whole cell, and is left out. At a charge of −4 or above, the vacancy's holes can bond the anions around it in many ways. So further starting structures brought those anions together, or moved one towards the empty site. The most promising new structures, if any, were also relaxed in r²SCAN, and count where it finds them clearly lower. A still lower one isn't ruled out. A real Pr ion may take a hole itself, and turn tetravalent, so a state or level that has holes on other atoms may not be real. At a charge of −6 the correction for the cell's size is 6.8 eV. It takes the charge as a point, and hasn't been tested here at so high a charge, so what rests on that state is less sure than usual."], "on_the_method": {"known_error": "This sort of defect wasn't checked systematically, but donors' levels deeper than 0.1 eV were 0.4 eV from measured ones on average, and anion vacancies' 0.6 eV; formation energies were 0.5 eV off for Schottky and Frenkel pairs, nearly all in halides, and a like calculation of neutral oxygen vacancies was 0.8 eV off."}}, "run_times": {"this_property": ["Our DFT code, r²SCAN single point (28 atoms, 24 k-points): 22 s on 4 vCPUs (AMD EPYC).", "Our DFT code, HSE06 single point with band energies (28 atoms, 18 k-points, bands at 5 k-points): 2.9 min on 16 vCPUs (AMD EPYC).", "Our DFT code, r²SCAN single point with band energies (28 atoms, 64 k-points, bands at 4 k-points): 13 s on 16 vCPUs (AMD EPYC).", "Our DFT code, r²SCAN DFPT Γ-point phonons, permittivity and Born charges with their ground state (28 atoms, 24 k-points): 31 min on 16 vCPUs (AMD EPYC).", "pydefect, finite-size charge corrections, 75 runs: 1 to 3 s each on 4 vCPUs, summing to 2.8 min.", "Its runs, timed or not, include those on the perfect crystal, and any on an element, but not those behind its hull of competing phases."]}}